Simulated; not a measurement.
{"formula": "C24H20CdN10O6", "space_group": "P-1", "property": "relaxed structure and formation energy", "method": {"name": "r²SCAN+rVV10", "program": "dft", "known_error": "On molecular and organic crystals with hydrogen in our tests, none with a Hubbard U, it put 14 formation energies 0.1 eV per atom below their measured enthalpies, and made volumes 5% too small, on average. Its competing phases and elements may have used any of our builds. Put on one zero, their energies agreed within 0.13 meV per atom in nine of ten, but about one magnetic run in fifty ended in another state."}, "notes": ["The hull is built from a list of measured and predicted phases of these elements, in the same method. Most of those were relaxed by a learned potential and then loosely by DFT, which in a few left the potential's cell as it was.", "The formation energy leaves out zero-point energy, which matters with so much hydrogen.", "The cohesive energy is relative to free atoms, and not to free molecules.", "An organic compound can lie far above the hull and still keep, since its bonds change only over high barriers.", "The groups are judged by their atoms' distances, and leave out bonds to metals.", "A label such as C1 counts that element's sites, in the structure's order.", "The formation energy is relative to hcp Cd, graphite, O₂ molecules, N₂ molecules and H₂ molecules.", "Our list of phases has no other structure of this formula, so none was compared.", "In a crystal of molecules, the gap in r²SCAN+rVV10 was typically 35 to 45% narrower than by G₀W₀ in our tests."], "caution": "Some of these results are doubtful; see the notes after them.", "structure": {"cell": {"a": 7.708, "b": 8.693, "c": 9.647, "alpha": 70.61, "beta": 80.14, "gamma": 77.19}, "sites": [["Cd", "1a", 0, 0, 0], ["C", "2i", 0.1, 0.6736, 0.4401], ["C", "2i", 0.1221, 0.5883, 0.2296], ["C", "2i", 0.2223, 0.5363, 0.503], ["C", "2i", 0.2456, 0.4513, 0.2886], ["C", "2i", 0.3027, 0.4225, 0.4267], ["C", "2i", 0.2973, 0.9174, 0.5604], ["C", "2i", 0.3362, 0.408, 0.9378], ["C", "2i", 0.399, 0.9164, 0.3164], ["C", "2i", 0.4276, 0.8104, -0.0019], ["C", "2i", 0.442, 0.2809, 0.4848], ["C", "2i", 0.4344, 0.7899, 0.6114], ["C", "2i", 0.4633, 0.2122, 0.6356], ["O", "2i", 0.019, 0.1992, 0.1054], ["O", "2i", 0.0594, 0.1664, 0.756], ["O", "2i", 0.1485, 0.0992, 0.3671], ["N", "2i", 0.0544, 0.7006, 0.3031], ["N", "2i", 0.2447, 0.5258, 0.8696], ["N", "2i", 0.2955, 0.9065, 0.0044], ["N", "2i", 0.2794, 0.9793, 0.4135], ["N", "2i", 0.4221, 0.2787, 0.0273], ["H", "2i", 0.0323, 0.7663, 0.4929], ["H", "2i", 0.079, 0.1556, 0.1969], ["H", "2i", 0.0798, 0.7138, 0.8782], ["H", "2i", 0.0689, 0.6144, 0.1259], ["H", "2i", 0.1973, 0.976, 0.6295], ["H", "2i", 0.2551, 0.5221, 0.612], ["H", "2i", 0.2929, 0.3633, 0.2275], ["H", "2i", 0.3688, 0.2544, 0.7179], ["H", "2i", 0.3752, 0.9749, 0.202], ["H", "2i", 0.4398, 0.7419, 0.7296]], "relaxed_in": "r²SCAN+rVV10", "before_relaxation": {"source": "a measured one from the Crystallography Open Database", "space_group": "P-1", "cell": {"a": 8.204, "b": 8.85, "c": 9.667, "alpha": 70.87, "beta": 79.07, "gamma": 73.18}, "sites": [["Cd", "1a", 0, 0, 0], ["C", "2i", 0.0936, 0.685, 0.4242], ["C", "2i", 0.1077, 0.5808, 0.2275], ["C", "2i", 0.217, 0.5495, 0.4879], ["C", "2i", 0.233, 0.4458, 0.2866], ["C", "2i", 0.2931, 0.4276, 0.4176], ["C", "2i", 0.3023, 0.9105, 0.5645], ["C", "2i", 0.3351, 0.3961, 0.9321], ["C", "2i", 0.4112, 0.9091, 0.3234], ["C", "2i", 0.4181, 0.803, 0.0094], ["C", "2i", 0.4351, 0.2856, 0.4767], ["C", "2i", 0.4381, 0.7839, 0.6173], ["C", "2i", 0.4506, 0.2192, 0.6273], ["O", "2i", 0.0159, 0.1878, 0.1149], ["O", "2i", 0.0724, 0.165, 0.7675], ["O", "2i", 0.1579, 0.0921, 0.3703], ["N", "2i", 0.0432, 0.701, 0.2945], ["N", "2i", 0.2452, 0.5142, 0.8718], ["N", "2i", 0.2783, 0.8719, 0.0162], ["N", "2i", 0.2895, 0.9713, 0.4181], ["N", "2i", 0.4185, 0.253, 0.0109], ["H", "2i", 0.0446, 0.7664, 0.4713], ["H", "2i", 0.065, 0.152, 0.198], ["H", "2i", 0.066, 0.734, 0.875], ["H", "2i", 0.0668, 0.5898, 0.141], ["H", "2i", 0.2185, 0.9549, 0.6297], ["H", "2i", 0.2499, 0.5391, 0.5782], ["H", "2i", 0.2785, 0.3651, 0.2383], ["H", "2i", 0.368, 0.2612, 0.6944], ["H", "2i", 0.4022, 0.9531, 0.2229], ["H", "2i", 0.4454, 0.7437, 0.7182]]}}, "values": {"formation_energy_eV_per_atom": -0.077, "energy_above_hull_meV_per_atom": 342, "cohesive_energy_eV_per_atom": 4.96, "band_gap_eV": 2.16, "gap_is_direct": false, "least_direct_gap_eV": 2.19, "density_g_per_cm3": 1.85, "volume_Å3_per_atom": 9.69, "magnetic_order": "none", "covalent_groups_of_non_metals_per_formula_unit": {"C10H8N2O2": 2, "C2N3": 2, "H2O": 2}, "dimensions_of_bonding": 0, "is_polar": false, "nearest_neighbours_Å": {"O–H": 0.98, "C–H": 1.08, "C–N": 1.17, "O–N": 1.3, "C–C": 1.37, "Cd–N": 2.25}, "neighbours": {"Cd": "2 N at 2.25 Å and 4 O (2 at 2.32 and 2 at 2.35 Å) [CdN₂O₄ octahedron, angles 85 to 95°]", "C1, C2, C6 and C8": "1 H at 1.08 Å, 1 N at 1.36 Å and 1 C at 1.37 to 1.38 Å (N–C–C 120 to 121°)", "C3, C4, C11 and C12": "1 H at 1.08 Å and 2 C at 1.37 to 1.40 Å (C–C–C 121 to 122°)", "C5 and C10": "3 C at 1.40 to 1.46 Å", "C7 and C9": "2 N at 1.17 to 1.29 Å (171 to 173° apart)", "O1": "2 H at 0.98 and 0.99 Å (106° apart) and 1 Cd at 2.32 Å", "O2": "1 N at 1.31 Å and 1 Cd at 2.35 Å (N–O–Cd 121°)", "O3": "1 N at 1.30 Å", "N1 and N4": "1 O at 1.30 to 1.31 Å and 2 C at 1.36 Å", "N2": "1 C at 1.17 Å", "N3": "1 C at 1.17 Å and 1 Cd at 2.25 Å (C–N–Cd 155°)", "N5": "2 C at 1.28 and 1.29 Å (129° apart)", "H1, H4, H5, H6, H7, H8, H9 and H10": "1 C at 1.08 Å", "H2": "1 O at 0.99 Å, facing 1 O at 1.70 Å (O–H···O 170°)", "H3": "1 O at 0.98 Å, facing 1 N at 1.85 Å (O–H···N 171°)"}, "lowest_mixture_of_other_formulas": [{"formula": "NH4CH2O2N", "space_group": "Ibam", "share_of_atoms": 0.451, "formation_energy_eV_per_atom": -0.731, "structure_is_from": "the Materials Project"}, {"formula": "C", "share_of_atoms": 0.311}, {"formula": "C3H6N6", "space_group": "P2_1/c", "share_of_atoms": 0.205, "formation_energy_eV_per_atom": -0.23}, {"formula": "CdO", "space_group": "Fm-3m", "share_of_atoms": 0.033, "formation_energy_eV_per_atom": -1.313, "structure_is_from": "the Materials Project"}], "energy_above_that_mixture_meV_per_atom": 342}, "measured": ["Measured at an unlisted temperature: a = 8.204 Å, b = 8.850 Å, c = 9.667 Å, α = 70.87°, β = 79.07° and γ = 73.18° (Xu et al., Acta Crystallographica E, 2004; COD 2203699). The relaxed volume is 6.3% smaller. In the measured cell, the relaxed fractional coordinates put the farthest atom 0.35 Å from its measured place."], "notes_on_the_results": {"notes": ["DFT reaches this structure both by itself and after a learned potential has taken the relaxation's first steps. No distortion of lower symmetry was looked for, except any that an order of spins or orbitals brings, so the crystal may be unstable against one.", "Its volume ends 6% smaller and its cell's a ends 6% shorter than in the measured structure from which it began. The calculation leaves out thermal and zero-point expansion.", "The strongest bonds, judged by their lengths, form separate CdC₂₄O₆N₁₀H₂₀ groups, and the shortest contact between those is O–H at 1.70 Å. Between atoms other than H it is O–O at 2.67 Å.", "No moments survive from a start with parallel spins.", "The band gap is indirect, from Γ to the zone-boundary point k = (0, 0, 0.5). The least direct gap lies at Γ. Here k is in the reciprocal axes of the conventional cell."]}, "run_times": {"relaxation_and_ground_state": ["The learned potential PET-MAD, first guess at the structure, which DFT may not use (61 atoms): 21 s on 4 vCPUs (Intel Xeon).", "r²SCAN+rVV10 single point, 2 runs (61 atoms, 18 k-points, spin-polarised): 10 to 17 s each on 16 vCPUs (AMD EPYC).", "r²SCAN+rVV10 relaxation, 5 runs (61 atoms): from 12 s (18 k-points, 2 steps) to 51 s (18 k-points, 16 steps) on 16 vCPUs, summing to 2.2 min.", "r²SCAN+rVV10 single point with band energies, 2 runs (61 atoms, 18 k-points): 14 s (bands at 14 k-points) and 24 s (bands at 76 k-points) on 16 vCPUs (AMD EPYC).", "Together these used 55 vCPU-minutes."]}}